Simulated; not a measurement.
{"formula": "Ti6Fe5Ru", "space_group": "Immm", "property": "Mössbauer parameters", "of": {"nucleus": "57Fe"}, "method": {"name": "r²SCAN", "program": "dft", "known_error": "In our tests its isomer shifts missed 37 measured ones by 0.07 mm/s on average, and its splittings were typically a quarter off, but far more in FeSi, FeP and FeSe and where d orbitals are nearly degenerate."}, "notes": ["The parameters are for atoms at rest. Velocities are for the γ ray of 14.41 keV. The splitting has the sign of eQVzz, for the excited level's tabulated quadrupole moment Q of +160 mb (Stone, IAEA, INDC(NDS)-0833, 2021). A site's number counts its element's sites in the structure's order.", "The isomer shift is against α-iron, at room temperature, from the density at the nucleus by a straight line that is fitted to the measured shifts of 37 sites.", "The remaining notes are on the crystal's structure and ground state.", "r²SCAN puts the magnetic metals Cr, Fe and Co too low in energy beside many of their compounds, so one that has been made can seem unstable, most of all where that element is among its competing phases."], "caution": "Some of these results are doubtful; see the notes after them.", "structure": {"cell": {"a": 4.19, "b": 5.926, "c": 12.565}, "sites": [["Ti", "4g", 0, 0.2448, 0], ["Ti", "8l", 0, 0.2525, 0.3312], ["Fe", "2b", 0, 0.5, 0.5], ["Fe", "4i", 0, 0, 0.1666], ["Fe", "4j", 0.5, 0, 0.3321], ["Ru", "2c", 0.5, 0.5, 0]], "relaxed_in": "r²SCAN", "starting_structure": "a calculated one from the Alexandria database"}, "values": {"sites": {"Fe1": {"isomer_shift_mm_per_s": -0.23, "quadrupole_splitting_mm_per_s": -0.21, "Vzz_1e21_V_per_m2": -1.27, "asymmetry": 0.34, "Vzz_axis": "along b"}, "Fe2": {"isomer_shift_mm_per_s": -0.27, "quadrupole_splitting_mm_per_s": -0.03}, "Fe3": {"isomer_shift_mm_per_s": -0.22, "quadrupole_splitting_mm_per_s": 0.12, "Vzz_1e21_V_per_m2": 0.69, "asymmetry": 0.29, "Vzz_axis": "along b"}}, "mean_isomer_shift_mm_per_s": -0.24}, "ground_state": {"method": "r²SCAN", "program": "dft", "energy_above_hull_meV_per_atom": 11, "magnetic_order": "none"}, "notes_on_the_results": {"notes": ["At Fe1, a coarser mesh of k-points changes the quadrupole splitting by 0.01 mm/s.", "At Fe2, a coarser mesh of k-points changes the quadrupole splitting by 0.01 mm/s.", "So its gradient, in 10²¹ V/m², isn't given as a value: Vzz = −0.171 along a and η = 0.11.", "At Fe3, a coarser mesh of k-points changes the quadrupole splitting by 0.01 mm/s.", "By Löwdin's projections, Fe1's d orbitals hold 6.99 electrons, and dxy + dx²−y² − (dxz + dyz)/2 − dz² is −0.04, with z along the axis of Vzz; Fe2's d orbitals hold 6.99 electrons, and dxy + dx²−y² − (dxz + dyz)/2 − dz² is 0.00, with z along the axis of Vzz; Fe3's d orbitals hold 6.99 electrons, and dxy + dx²−y² − (dxz + dyz)/2 − dz² is +0.02, with z along the axis of Vzz. These counts move charge from anions to cations, so they compare only between sites with like neighbours, and to about 0.03 electron. A positive imbalance makes Vzz more positive, but uneven p orbitals, which aren't counted, often outweigh it."]}, "run_times": {"this_property": ["r²SCAN single point with electric field gradients (12 atoms, 1,125 k-points): 19 s on 16 vCPUs (AMD EPYC).", "r²SCAN single point with electric field gradients (12 atoms, 560 k-points): 41 s on 4 vCPUs (AMD EPYC).", "r²SCAN single point (12 atoms, 560 k-points): 61 s on 4 vCPUs (AMD EPYC).", "Together these used 12 vCPU-minutes."]}}